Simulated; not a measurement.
{"title": "Selective deposition: Ru(tmm)(CO)₃ [tricarbonyl(trimethylenemethane)ruthenium] on a layer of the inhibitor Si(nPr)(OMe)₃ [trimethoxy(propyl)silane] on amorphous SiO₂ with 4.1 OH per nm²", "layer": {"each_molecule_binds_by": "Si(nPr)(OMe)₃ + H* → SiC₅H₁₃O₂* + CH₄O", "molecules_in_the_full_cell": 4, "molecules_per_nm2": 2.8, "note": "The layer is taken as given here, whether or not it would form and last at a process's temperature."}, "notation": "A star marks what is bound to the surface, and an inhibitor's group is written as its formula in square brackets.", "series": [{"series": "Selective deposition: Ru(tmm)(CO)₃ [tricarbonyl(trimethylenemethane)ruthenium] on a layer of Si(nPr)(OMe)₃ [trimethoxy(propyl)silane] on each surface", "what_changes": "the surface"}, {"series": "Selective deposition: each precursor on a layer of Si(nPr)(OMe)₃ [trimethoxy(propyl)silane] on amorphous SiO₂ with 4.1 OH per nm²", "what_changes": "the precursor"}, {"series": "Selective deposition: Ru(tmm)(CO)₃ [tricarbonyl(trimethylenemethane)ruthenium] on a layer of each inhibitor on amorphous SiO₂ with 4.1 OH per nm²", "what_changes": "the inhibitor"}], "method": {"slab": "The slab was cut from a glass that the learned potential PET-MAD-S 1.6 quenched from the melt, and that r²SCAN+rVV10 relaxed to zero stress. Its lower part is held, and the cut bonds there are capped with H or OH. That potential chose which silanols to condense, and annealed the top, and r²SCAN+rVV10 then chose among several forms. Learned potentials proposed the layer's packing. For this record DFT relaxed all but the 34 held atoms of the slab's 181 (Si₃₃C₂₀H₆₀O₆₈), in a periodic cell of 12.05 by 12.04 Å at 91° (1.45 nm²) that is 32.5 Å high. Those atoms and that height are the full layer's.", "dft": "Plane-wave PAW DFT, with a cutoff of 540 eV (around which the plane waves fade out), the Γ point alone, Gaussian smearing of 0.01 eV and a dipole correction. Each gas is one molecule in a box, at the same cutoff. Structures were converged on r²SCAN+rVV10's own forces, to 0.05 eV/Å, or at worst 0.1, unless a doubt says otherwise, by our optimiser, in which a learned potential only chooses the next point. Each energy is then a single point with a search for lower electronic states, magnetic ones included. The values in HSE06-D3(BJ), optB88-vdW, rev-vdW-DF2 and ωB97M-V are such single points on r²SCAN+rVV10's structures, and not those methods' own minima or saddles.", "search": "The structures were proposed by the potential PET-MAD (PET-MAD-S 1.6, learned from r²SCAN without spin), with D3(BJ) added. For binding, the whole precursor was dropped on the layer from up to 30 starts, and the lowest were briefly annealed with the layer. A reaction's own start counts as bound too, unless the potential's way in to it has a hump that would hinder it. A lower start behind such a hump is noted, or listed as a reaction if it binds by over 1.8 eV. Each search's energies count from the lowest, in DFT, of a few forms of the layer alone, among them any lower one that it had itself made. These reactions were searched, unless a note says otherwise: the sort that is fastest on the clean face and up to two others, at the roomiest places that the layer leaves, and the likeliest of a few sorts of attack on the inhibitor. For each, the precursor was lowered into the layer from up to 30 starts, held with its bonds half made, and annealed. The lowest structures were climbed to saddles, or scanned along those bonds. Where the top was low, the precursor was also drawn back out by stages, to look for a higher point on its way in. DFT then converged the best path's top and its products, but didn't follow the path between them. A saddle has a negative curvature in DFT along the reacting bonds, and may have soft unstable motions besides. Where none was reached, the top is a structure that springs held, without the springs' energy, which can lie above or below the true saddle. Where the way in has a top too, the values are for the one whose free energy at 500 K is estimated to be higher, and each rate takes whichever is higher by its own method and temperature. Where DFT's top came out low enough for the way in to matter, that way was searched again, and its hump is given if DFT has it over 0.1 eV above the top. A second learned potential also annealed some of the best structures, and its structure is used where DFT found that clearly lower. Where that had lowered a saddle much, its products were also relaxed from there, and are given if they're clearly lower. A lower pose or path, or another reaction altogether, may exist.", "states": "All of these are r²SCAN+rVV10's, unless a key names another method. An atom's number is its place in the cell, and a bonded neighbour is any atom within about 1.3 times the sum of the covalent radii, which at a saddle can be a mere contact. Energies count from the surface before the step, with any arriving gas far away. A slab's gap and edges are those of the whole thin slab at its k-points, surface states and underside included, so they aren't the material's own. The dipole is the whole cell's, and is positive where its positive end is on top. The room above a site is the mean distance to the inhibitors' nearest heavy atom from points 1.5, 3 and 4.5 Å above it, each counted up to 6 Å. Positions are those of the precursor and the atoms that hold it, with the vacuum along +z.", "rates": "Rates are by transition-state theory, from each named method's energies on r²SCAN+rVV10's structures, with a value for each temperature. The spread is the range of the methods' logarithms. rev-vdW-DF2 and optB88-vdW are close kin, so their agreement shows little. Gases are ideal, with their translation, rigid rotation, symmetry number and spin. Calculated vibrations are r²SCAN+rVV10's harmonic ones, of the whole molecule and of the surface's light atoms that it engages. A small imaginary one counts as real, and any under 50 cm⁻¹ is raised to that. Estimated vibrations come from a rule of ours, which turns a gas's rigid motions into soft vibrations and is fitted to calculated ones, so their prefactors are only typical ones. On 919 calculated states, most of them outside that fit, it misses the free energy's thermal part by 12% on average (about 13-fold in a rate at 280 °C), and by far more with bulky ligands, so it's shifted to match a like calculated state where there is one. For a bulky precursor that is bonded or reacting on an insulator's layer, that shift instead comes from fits of ours to how tightly its structure is held, made on about 4,000 calculated states. With each face left out in turn, they miss those states' thermal part by 5% on average (about threefold in a rate at 250 °C). They're less sure in the most crowded states, and at a top that is no saddle. Every site is taken to cover 0.2 nm², to match the calculated one, to ignore its neighbours and to trap each molecule that strikes it while it's empty. Desorption follows from that by detailed balance. “At once” marks a constant over kT/h, about 10¹³ s⁻¹, where this theory fails and no spread is given. A reaction's rate is how fast an unreacted site is converted for good, if that were its only reaction. A product can fall back until its by-product leaves, or until a further step uses it up, which is assumed to take a second. Only the time that a site spends unreacted is counted, so a rate can exceed that step's. The rate includes the wait for a molecule, so it can't exceed the collisions, and methods that all reach that limit may still differ on the barrier. Tunnelling, other conformers and a weakly bound molecule's free gliding are left out, so the spread isn't the whole error. These are single steps on an ideal face, and not rates of growth."}, "known_errors": ["This method's transition states missed our check against measurements: r²SCAN+rVV10 put 18 of 19, mostly of small molecules on silicon and metals, lower against the gas than experiments do, and was off by 0.38 eV on average (76% of their mean size, or 3.7 decades in a rate at 250 °C), and rev-vdW-DF2 by 0.30 eV (59%). A second check judged r²SCAN+rVV10's mean errors by pass marks that we fixed beforehand. Its measurements are mostly of small molecules, and its desorptions mostly of weakly bound ones, near 200 K. The 55 free-energy barriers to desorption from metals were 22% off, mostly too high, which passes, but is no better than guessing one value for all (rev-vdW-DF2 was 30% off, mostly too low, and misses). Without Au and Ag r²SCAN+rVV10's error is 32%, which would miss. The 31 on bare oxides and graphite were 18% off, which passes (rev-vdW-DF2 was 29% off, and misses). The 20 prefactors of desorption were 1.5 decades off, mostly too high, which only just passes, but is no better than guessing one value for all. The 16 free-energy barriers to a first reaction on metals were 26% off, mostly too low, which misses (rev-vdW-DF2 was 26% off, mostly too low, and misses). The 14 free-energy barriers to a layer's decomposition on metals were 51% off, mostly too high, which misses, and is no better than guessing one value for all (rev-vdW-DF2 was 50% off, and misses). The worst was four times too high, in a perfect layer that left its fragments no free site, and 3 more layers gave no value. The 10 chances that a precursor reacts at a collision were 4.2 decades off, too high in 8, which misses, and is no better than guessing one value for all (rev-vdW-DF2 was 4.0 decades off, too high in 8, and misses). About half of those references are our estimates from the dose that saturates a face, whereas the calculation is for its best site. The 12 chances that H₂ or CH₄ reacts at a collision with a metal were 1.6 decades off, too high in 12, which passes (rev-vdW-DF2 was 1.0 decades off, too high in 10, and passes). The 43 full layers' densities were 27% off, which misses. On metals the outcome was right for 42 of 43 molecules that react on heating, and 18 of 27 that leave whole, which misses. Another 5 of its slowest cases hadn't ended. No rate was checked for a precursor of Mo, Ru or Hf, on a native oxide, or for any precursor on a layer.", "The layer is one packing in a small periodic cell, on an ideal slab, and a missing molecule repeats in every cell. A real layer has a range of gaps, and boundaries and dirt, and can spread aside to make room. A co-reactant can also change it, as by hydrolysing a silane's remaining ligands. So these numbers don't say whether a real film grows. No barrier in a layer has been checked against a measurement.", "Forty cases on layers were searched again, from another seed and with twice the effort. In r²SCAN+rVV10, 76 bound states moved by 0.06 eV on average (5% of the binding), and three were lower by 0.2 to 0.9 eV. 126 reactions' tops moved by 0.15 eV (13% of their mean distance from the gas's level): 12 were lower by 0.2 to 1.3 eV, and 14 higher by 0.2 to 1.0. So the fastest rate at 250 °C moved over a hundredfold on 17 of 75 faces. Both searches share their potentials and their rules for sites, and can miss the same path.", "Outside the rates, energies are electronic ones, extrapolated to no smearing, with no zero-point, thermal or entropy terms and no spin–orbit coupling. They hold for this slab and coverage, and the slab's size wasn't varied for this case.", "These are calculated steps on ideal slabs, and no forecast of whether or where a film grows, even where the methods agree. A rule that we built on such steps called 22 of 50 published cases of selective deposition rightly (44%), where always saying “no selectivity” gets 25.", "The SiO₂ slab isn't in its lowest form. The values here count from the slab as it was prepared, unless they say otherwise."], "doubts": ["This is one patch of 1.5 nm² of one glass, whose sites differ from each other and from other patches'. It has strained small rings, and hollows about 5 Å deep."], "on_the_full_layer": {"the_layer_alone": {"room_above_the_roomiest_site_Å": 2.5, "gap_eV": {"r²SCAN+rVV10": 5.31, "HSE06-D3(BJ)": 6.31}, "band_edges_from_the_vacuum_eV": {"r²SCAN+rVV10": {"highest_filled": -6.47, "lowest_empty": -1.16}, "HSE06-D3(BJ)": {"highest_filled": -7.2, "lowest_empty": -0.89}}, "dipole_e_Å": 0.1}, "binding": {"value": {"quantity": "adsorption energy of the whole precursor, which is negative where it binds", "eV": {"r²SCAN+rVV10": -0.45, "HSE06-D3(BJ)": -0.46, "optB88-vdW": -0.62, "rev-vdW-DF2": -0.4, "ωB97M-V": -0.5}, "agreement": "The slab's 5 methods with dispersion agree on the sign, and span 0.22 eV, or 49% of r²SCAN+rVV10's value."}, "held_by": "no bond or hydrogen bond, going by distances", "shortest_distances_Å": {"its H to an inhibitor's O": 2.31}, "height_of_its_Ru_above_the_undisturbed_layer's_highest_heavy_atom_Å": 2.4, "bader_charge_of_the_bound_molecule_e": -0.01}, "reactions": [{"sort": "addition of the face's O–H to its tmm ligand and its Ru", "equation": "O–H* + Ru(tmm)(CO)₃ → O–Ru(CO)₃(tmm·H)*"}, {"sort": "loss of its CO to the gas", "equation": "Ru(tmm)(CO)₃ → Ru(tmm)(CO)₂* + CO"}, {"sort": "an attack at a lone pair of the inhibitor's O", "equation": "[C₅H₁₃O₂Si]* + Ru(tmm)(CO)₃ → [C₅H₁₃O₂Si]Ru(tmm)(CO)₂* + CO", "outcome": "DFT converged a saddle. On the way in between the inhibitors, the potential found no hump that lay above both its own top of the reaction and a level 1.1 eV under the gas.", "doubts": ["Some of these results are doubtful; see the notes after them."], "values": [{"quantity": "energy of the saddle, from the layer and the gas apart", "eV": {"r²SCAN+rVV10": 1.28, "HSE06-D3(BJ)": 1.36, "optB88-vdW": 1.03, "rev-vdW-DF2": 1.37, "ωB97M-V": 1.05}, "agreement": "The slab's 5 methods with dispersion agree on the sign, and span 0.34 eV, or 27% of r²SCAN+rVV10's value."}, {"quantity": "barrier, from the bound precursor to the saddle", "eV": {"r²SCAN+rVV10": 1.73, "HSE06-D3(BJ)": 1.81, "optB88-vdW": 1.65, "rev-vdW-DF2": 1.77, "ωB97M-V": 1.56}, "agreement": "The slab's 5 methods with dispersion span 0.25 eV, or 14% of r²SCAN+rVV10's value."}, {"quantity": "reaction energy with all the products on the surface, from the layer and the gas apart", "eV": {"r²SCAN+rVV10": 1.11, "HSE06-D3(BJ)": 1.18, "optB88-vdW": 0.9, "rev-vdW-DF2": 1.24, "ωB97M-V": 0.78}, "agreement": "The slab's 5 methods with dispersion agree on the sign, and span 0.46 eV, or 41% of r²SCAN+rVV10's value."}, {"quantity": "reaction energy with its last product in the gas, from the layer and the gas apart", "eV": {"r²SCAN+rVV10": 1.23, "HSE06-D3(BJ)": 1.27, "optB88-vdW": 1.04, "rev-vdW-DF2": 1.31, "ωB97M-V": 0.89}, "agreement": "The slab's 5 methods with dispersion agree on the sign, and span 0.42 eV, or 34% of r²SCAN+rVV10's value."}], "states": [{"state": "the reaction's top", "energy_eV": 1.28, "lengths_Å": {"Ru182–O152": 2.84, "Ru182–C193": 2.89}, "height_of_its_Ru_above_the_undisturbed_layer's_highest_heavy_atom_Å": 0.9, "bonded_neighbours_Å": {"O152": "C151 1.43, Si140 1.65", "Ru182": "C197 1.88, C195 1.88, C184 2.07, C186 2.13, C185 2.26, C183 2.28", "C193": "O194 1.13"}, "bader_charges_e": {"O152": -1.4, "Ru182": 0.87, "C193": 1.15}, "gap_eV": {"r²SCAN+rVV10": 2.96, "HSE06-D3(BJ)": 3.86}, "dipole_e_Å": -0.12}, {"state": "the products on the surface", "energy_eV": 1.11, "lengths_Å": {"Ru182–O152": 2.41, "Ru182–C193": 3.85}, "height_of_its_Ru_above_the_undisturbed_layer's_highest_heavy_atom_Å": 0.5, "bonded_neighbours_Å": {"O152": "C151 1.44, Si140 1.67", "Ru182": "C195 1.87, C197 1.88, C184 2.07, C186 2.14, C183 2.26, C185 2.27", "C193": "O194 1.13"}, "bader_charges_e": {"O152": -1.38, "Ru182": 0.89, "C193": 1.2}, "gap_eV": {"r²SCAN+rVV10": 3.46, "HSE06-D3(BJ)": 4.41}, "dipole_e_Å": -0.24}, {"state": "the surface without what leaves", "energy_eV": 1.23, "lengths_Å": {"Ru182–O152": 2.39}, "height_of_its_Ru_above_the_undisturbed_layer's_highest_heavy_atom_Å": 0.5, "bonded_neighbours_Å": {"O152": "C151 1.44, Si140 1.67, Ru182 2.39", "Ru182": "C197 1.87, C195 1.88, C184 2.07, C186 2.14, C185 2.26, C183 2.27, O152 2.39"}, "bader_charges_e": {"O152": -1.39, "Ru182": 0.9}, "gap_eV": {"r²SCAN+rVV10": 3.64, "HSE06-D3(BJ)": 4.6}, "dipole_e_Å": -0.3}], "positions_Å": {"the reaction's top": "Si140 5.83 3.25 17.16; C151 6.57 5.47 18.51; O152 6.36 4.06 18.50; Ru182 6.82 3.14 21.14; C183 6.85 4.97 22.50; C184 8.08 4.31 22.30; C185 8.69 4.41 21.01; C186 8.11 2.96 22.83; H187 6.32 4.83 23.43; H188 6.66 5.91 21.98; H189 9.60 3.86 20.81; H190 8.54 5.31 20.44; H191 8.98 2.35 22.65; H192 7.59 2.77 23.76; C193 4.41 4.69 20.80; O194 3.52 4.75 21.49; C195 5.40 2.22 21.96; O196 4.64 1.63 22.59; C197 7.44 1.62 20.22; O198 7.87 0.65 19.78"}, "notes_on_the_results": {"doubts": ["Its saddle wasn't followed down to the reactants and the products."]}}], "rates": {"celsius": [150, 250, 350], "gas_pressure_Pa": 10, "log10_collisions_with_a_site_per_second": [4.2, 4.2, 4.1], "the_whole_molecule": {"vibrations": "estimated", "entropy_of_adsorption_J_per_mol_K_at_250_C_and_1_bar": -184, "desorption": {"log10_rate_constant_per_second": {"r²SCAN+rVV10": ["at once", "at once", "at once"], "rev-vdW-DF2": ["at once", "at once", "at once"], "optB88-vdW": [11.5, 12.7, "at once"], "HSE06-D3(BJ)": ["at once", "at once", "at once"], "ωB97M-V": [12.9, "at once", "at once"]}}, "log10_share_of_sites_taken_if_it_did_not_react": {"r²SCAN+rVV10": [-9.3, -10.2, -10.7], "rev-vdW-DF2": [-9.9, -10.6, -11.1], "optB88-vdW": [-7.3, -8.5, -9.3], "HSE06-D3(BJ)": [-9.2, -10.1, -10.6], "ωB97M-V": [-8.6, -9.6, -10.2], "spread": [2.6, 2.1, 1.8]}}, "reactions": [{"equation": "O–H* + Ru(tmm)(CO)₃ → O–Ru(CO)₃(tmm·H)*"}, {"equation": "Ru(tmm)(CO)₃ → Ru(tmm)(CO)₂* + CO"}, {"equation": "[C₅H₁₃O₂Si]* + Ru(tmm)(CO)₃ → [C₅H₁₃O₂Si]Ru(tmm)(CO)₂* + CO, where the inhibitor's group is in square brackets", "vibrations": "estimated", "over_its_transition_state_from_the_bound_molecule": {"log10_prefactor_per_second_at_250_C": 13.0, "arrhenius_activation_energy_eV_at_250_C": {"r²SCAN+rVV10": 1.7, "rev-vdW-DF2": 1.74, "optB88-vdW": 1.62, "HSE06-D3(BJ)": 1.78, "ωB97M-V": 1.53}, "log10_rate_constant_per_second": {"r²SCAN+rVV10": [-7.3, -3.4, -0.8], "rev-vdW-DF2": [-7.8, -3.8, -1.1], "optB88-vdW": [-6.3, -2.6, -0.1], "HSE06-D3(BJ)": [-8.3, -4.2, -1.5], "ωB97M-V": [-5.2, -1.8, 0.6], "spread": [3.1, 2.4, 2.1]}}, "log10_reverse_rate_constant_per_second": {"r²SCAN+rVV10": [8.7, 9.2, 9.6], "rev-vdW-DF2": [9.3, 9.7, 9.9], "optB88-vdW": [9.2, 9.6, 9.9], "HSE06-D3(BJ)": [8.7, 9.2, 9.6], "ωB97M-V": [7.5, 8.3, 8.8], "spread": [1.8, 1.4, 1.1]}, "desorption_of_its_by_product": {"log10_rate_constant_per_second": {"r²SCAN+rVV10": [12.9, "at once", "at once"], "rev-vdW-DF2": ["at once", "at once", "at once"], "optB88-vdW": [12.6, 12.8, 13.0], "HSE06-D3(BJ)": ["at once", "at once", "at once"], "ωB97M-V": [12.9, "at once", "at once"]}}, "log10_chance_that_a_colliding_molecule_reacts_before_it_leaves": {"r²SCAN+rVV10": [-20.8, -17.8, -15.6], "rev-vdW-DF2": [-21.9, -18.6, -16.3], "optB88-vdW": [-17.9, -15.4, -13.6], "HSE06-D3(BJ)": [-21.7, -18.5, -16.2], "ωB97M-V": [-18.1, -15.6, -13.8], "spread": [4.0, 3.2, 2.7]}, "log10_rate_per_site_per_second_if_it_were_the_only_reaction": {"r²SCAN+rVV10": [-16.6, -13.6, -11.5], "rev-vdW-DF2": [-17.6, -14.4, -12.2], "optB88-vdW": [-13.6, -11.2, -9.5], "HSE06-D3(BJ)": [-17.5, -14.3, -12.1], "ωB97M-V": [-13.9, -11.4, -9.6], "spread": [4.0, 3.2, 2.7]}}]}}, "on_the_layer_with_one_molecule_missing": {"the_layer_alone": {"room_above_the_roomiest_site_Å": 3.2, "gap_eV": {"r²SCAN+rVV10": 5.48, "HSE06-D3(BJ)": 6.57}, "band_edges_from_the_vacuum_eV": {"r²SCAN+rVV10": {"highest_filled": -6.61, "lowest_empty": -1.13}, "HSE06-D3(BJ)": {"highest_filled": -7.44, "lowest_empty": -0.87}}, "dipole_e_Å": 0.13}, "binding": {"value": {"quantity": "adsorption energy of the whole precursor, which is negative where it binds", "eV": {"r²SCAN+rVV10": -0.84, "HSE06-D3(BJ)": -0.84, "optB88-vdW": -1.09, "rev-vdW-DF2": -0.77, "ωB97M-V": -0.88}, "agreement": "The slab's 5 methods with dispersion agree on the sign, and span 0.32 eV, or 38% of r²SCAN+rVV10's value."}, "held_by": "no bond or hydrogen bond, going by distances", "shortest_distances_Å": {"its H to the face's O": 2.3}, "height_of_its_Ru_above_the_undisturbed_layer's_highest_heavy_atom_Å": -0.2, "bader_charge_of_the_bound_molecule_e": -0.01}, "reactions": [{"sort": "addition of the face's O–H to its tmm ligand and its Ru", "equation": "O–H* + Ru(tmm)(CO)₃ → O–Ru(CO)₃(tmm·H)*", "outcome": "DFT converged a saddle. On the way in between the inhibitors, the potential found no hump that lay above both its own top of the reaction and a level 1.1 eV under the gas.", "doubts": ["Some of these results are doubtful; see the notes after them."], "values": [{"quantity": "energy of the saddle, from the layer and the gas apart", "eV": {"r²SCAN+rVV10": 0.65, "HSE06-D3(BJ)": 0.84, "optB88-vdW": 0.43, "rev-vdW-DF2": 0.83, "ωB97M-V": 0.78}, "agreement": "The slab's 5 methods with dispersion agree on the sign, and span 0.41 eV, or 63% of r²SCAN+rVV10's value."}, {"quantity": "barrier, from the bound precursor to the saddle", "eV": {"r²SCAN+rVV10": 1.49, "HSE06-D3(BJ)": 1.68, "optB88-vdW": 1.52, "rev-vdW-DF2": 1.6, "ωB97M-V": 1.66}, "agreement": "The slab's 5 methods with dispersion span 0.19 eV, or 13% of r²SCAN+rVV10's value."}, {"quantity": "that top less the same reaction's on the clean face, each from its own reactants apart, in its own cell and at its own best site, which needn't be the same one", "eV": {"r²SCAN+rVV10": 0.48, "HSE06-D3(BJ)": 0.72, "optB88-vdW": 0.53, "rev-vdW-DF2": 0.59, "ωB97M-V": 0.65}, "agreement": "The slab's 5 methods with dispersion agree on the sign, and span 0.24 eV, or 50% of r²SCAN+rVV10's value."}, {"quantity": "reaction energy with all the products on the surface, from the layer and the gas apart", "eV": {"r²SCAN+rVV10": -0.36, "HSE06-D3(BJ)": -0.22, "optB88-vdW": -0.61, "rev-vdW-DF2": -0.14, "ωB97M-V": -0.52}, "agreement": "The slab's 5 methods with dispersion agree on the sign, and span 0.47 eV, or 131% of r²SCAN+rVV10's value."}], "states": [{"state": "the reaction's top", "energy_eV": 0.65, "lengths_Å": {"H97–C163": 1.51, "Ru162–O96": 2.23, "O96–H97": 1.14, "Ru162–C163": 3.35}, "height_of_its_Ru_above_the_undisturbed_layer's_highest_heavy_atom_Å": -1.9, "bonded_neighbours_Å": {"O96": "H97 1.14, Si74 1.62, Ru162 2.23", "H97": "O96 1.14", "Ru162": "C177 1.84, C175 1.93, C173 1.93, C165 2.22, C166 2.23, C164 2.44, O96 2.23", "C163": "H168 1.08, H167 1.08, C164 1.39"}, "bader_charges_e": {"O96": -1.42, "H97": 0.5, "Ru162": 1.02, "C163": -0.18}, "gap_eV": {"r²SCAN+rVV10": 3.06, "HSE06-D3(BJ)": 3.87}, "dipole_e_Å": -0.25}, {"state": "the products on the surface", "energy_eV": -0.36, "lengths_Å": {"H97–C163": 1.09, "Ru162–O96": 2.1, "O96–H97": 2.46, "Ru162–C163": 3.33}, "height_of_its_Ru_above_the_undisturbed_layer's_highest_heavy_atom_Å": -2.1, "bonded_neighbours_Å": {"O96": "Si74 1.57, Ru162 2.10", "H97": "C163 1.09", "Ru162": "C177 1.86, C175 1.92, C173 1.92, C165 2.26, C164 2.31, C166 2.31, O96 2.10", "C163": "H167 1.09, H97 1.09, H168 1.09, C164 1.50"}, "bader_charges_e": {"O96": -1.47, "H97": 0.08, "Ru162": 1.09, "C163": 0.03}, "gap_eV": {"r²SCAN+rVV10": 3.76, "HSE06-D3(BJ)": 4.76}, "dipole_e_Å": -0.1}], "notes_on_the_results": {"doubts": ["Its saddle wasn't followed down to the reactants and the products."]}}, {"sort": "loss of its CO to the gas", "equation": "Ru(tmm)(CO)₃ → Ru(tmm)(CO)₂* + CO"}, {"sort": "an attack at a lone pair of the inhibitor's O", "equation": "[C₅H₁₃O₂Si]* + Ru(tmm)(CO)₃ → [C₅H₁₃O₂Si]Ru(tmm)(CO)₂* + CO", "outcome": "DFT converged a saddle. On the way in between the inhibitors, the potential found no hump that lay above both its own top of the reaction and a level 1.1 eV under the gas.", "doubts": ["Some of these results are doubtful; see the notes after them."], "values": [{"quantity": "energy of the saddle, from the layer and the gas apart", "eV": {"r²SCAN+rVV10": 1.32, "HSE06-D3(BJ)": 1.37, "optB88-vdW": 1.04, "rev-vdW-DF2": 1.37, "ωB97M-V": 1.15}, "agreement": "The slab's 5 methods with dispersion agree on the sign, and span 0.33 eV, or 25% of r²SCAN+rVV10's value."}, {"quantity": "barrier, from the bound precursor to the saddle", "eV": {"r²SCAN+rVV10": 2.16, "HSE06-D3(BJ)": 2.21, "optB88-vdW": 2.13, "rev-vdW-DF2": 2.14, "ωB97M-V": 2.03}, "agreement": "The slab's 5 methods with dispersion span 0.18 eV, or 8% of r²SCAN+rVV10's value."}, {"quantity": "reaction energy with all the products on the surface, from the layer and the gas apart", "eV": {"r²SCAN+rVV10": 0.93, "HSE06-D3(BJ)": 0.96, "optB88-vdW": 0.69, "rev-vdW-DF2": 1.03, "ωB97M-V": 0.6}, "agreement": "The slab's 5 methods with dispersion agree on the sign, and span 0.43 eV, or 46% of r²SCAN+rVV10's value."}, {"quantity": "reaction energy with its last product in the gas, from the layer and the gas apart", "eV": {"r²SCAN+rVV10": 1.01, "HSE06-D3(BJ)": 1.02, "optB88-vdW": 0.78, "rev-vdW-DF2": 1.07, "ωB97M-V": 0.71}, "agreement": "The slab's 5 methods with dispersion agree on the sign, and span 0.36 eV, or 36% of r²SCAN+rVV10's value."}], "states": [{"state": "the reaction's top", "energy_eV": 1.32, "lengths_Å": {"Ru162–O158": 2.74, "Ru162–C173": 2.72}, "height_of_its_Ru_above_the_undisturbed_layer's_highest_heavy_atom_Å": 1.0, "bonded_neighbours_Å": {"O158": "C157 1.43, Si141 1.64", "Ru162": "C175 1.88, C177 1.88, C164 2.07, C166 2.13, C163 2.25, C165 2.31", "C173": "O174 1.14"}, "bader_charges_e": {"O158": -1.42, "Ru162": 0.88, "C173": 1.14}, "gap_eV": {"r²SCAN+rVV10": 2.94, "HSE06-D3(BJ)": 3.85}, "dipole_e_Å": -0.48}, {"state": "the products on the surface", "energy_eV": 0.93, "lengths_Å": {"Ru162–O158": 2.33, "Ru162–C173": 3.93}, "height_of_its_Ru_above_the_undisturbed_layer's_highest_heavy_atom_Å": 0.7, "bonded_neighbours_Å": {"O158": "C157 1.44, Si141 1.66, Ru162 2.33", "Ru162": "C177 1.88, C175 1.88, C164 2.07, C166 2.15, C163 2.26, C165 2.26, O158 2.33", "C173": "O174 1.13"}, "bader_charges_e": {"O158": -1.39, "Ru162": 0.9, "C173": 1.21}, "gap_eV": {"r²SCAN+rVV10": 3.64, "HSE06-D3(BJ)": 4.39}, "dipole_e_Å": -0.73}, {"state": "the surface without what leaves", "energy_eV": 1.01, "lengths_Å": {"Ru162–O158": 2.28}, "height_of_its_Ru_above_the_undisturbed_layer's_highest_heavy_atom_Å": 0.3, "bonded_neighbours_Å": {"O158": "C157 1.44, Si141 1.66, Ru162 2.28", "Ru162": "C177 1.88, C175 1.88, C164 2.07, C166 2.15, C165 2.26, C163 2.26, O158 2.28"}, "bader_charges_e": {"O158": -1.4, "Ru162": 0.91}, "gap_eV": {"r²SCAN+rVV10": 3.59, "HSE06-D3(BJ)": 4.36}, "dipole_e_Å": -0.79}], "notes_on_the_results": {"doubts": ["Its saddle wasn't followed down to the reactants and the products."]}}], "rates": {"celsius": [150, 250, 350], "gas_pressure_Pa": 10, "log10_collisions_with_a_site_per_second": [4.2, 4.2, 4.1], "the_whole_molecule": {"vibrations": "estimated", "entropy_of_adsorption_J_per_mol_K_at_250_C_and_1_bar": -184, "desorption": {"log10_prefactor_per_second_at_250_C": 17.6, "arrhenius_activation_energy_eV_at_250_C": {"r²SCAN+rVV10": 0.73, "rev-vdW-DF2": 0.66, "optB88-vdW": 0.97, "HSE06-D3(BJ)": 0.73, "ωB97M-V": 0.76}, "log10_rate_constant_per_second": {"r²SCAN+rVV10": [8.9, 10.6, 11.7], "rev-vdW-DF2": [9.7, 11.2, 12.2], "optB88-vdW": [6.0, 8.2, 9.7], "HSE06-D3(BJ)": [8.8, 10.5, 11.6], "ωB97M-V": [8.4, 10.2, 11.4], "spread": [3.7, 3.0, 2.5]}}, "log10_share_of_sites_taken_if_it_did_not_react": {"r²SCAN+rVV10": [-4.7, -6.4, -7.5], "rev-vdW-DF2": [-5.5, -7.0, -8.1], "optB88-vdW": [-1.7, -4.0, -5.5], "HSE06-D3(BJ)": [-4.6, -6.3, -7.5], "ωB97M-V": [-4.2, -6.0, -7.2], "spread": [3.8, 3.0, 2.6]}}, "reactions": [{"equation": "O–H* + Ru(tmm)(CO)₃ → O–Ru(CO)₃(tmm·H)*", "note": "By r²SCAN+rVV10 at 150 °C its product mostly falls back, so its rate rests on the assumed further step, and would be higher if that is quicker.", "vibrations": "calculated and estimated", "over_its_transition_state_from_the_bound_molecule": {"log10_prefactor_per_second_at_250_C": 12.1, "arrhenius_activation_energy_eV_at_250_C": {"r²SCAN+rVV10": 1.36, "rev-vdW-DF2": 1.47, "optB88-vdW": 1.39, "HSE06-D3(BJ)": 1.55, "ωB97M-V": 1.53}, "log10_rate_constant_per_second": {"r²SCAN+rVV10": [-4.1, -1.0, 1.1], "rev-vdW-DF2": [-5.4, -2.1, 0.2], "optB88-vdW": [-4.5, -1.3, 0.8], "HSE06-D3(BJ)": [-6.4, -2.9, -0.5], "ωB97M-V": [-6.1, -2.6, -0.3], "spread": [2.3, 1.9, 1.6]}}, "log10_reverse_rate_constant_per_second": {"r²SCAN+rVV10": [2.5, 4.5, 5.8], "rev-vdW-DF2": [2.9, 4.8, 6.1], "optB88-vdW": [2.1, 4.1, 5.6], "HSE06-D3(BJ)": [1.9, 4.0, 5.5], "ωB97M-V": [-1.0, 1.7, 3.5], "spread": [3.9, 3.1, 2.6]}, "log10_rate_of_first_reaching_its_product_per_site_per_second": {"r²SCAN+rVV10": [-8.8, -7.4, -6.4], "rev-vdW-DF2": [-10.9, -9.1, -7.9], "optB88-vdW": [-6.2, -5.3, -4.7], "HSE06-D3(BJ)": [-11.0, -9.2, -8.0], "ωB97M-V": [-10.3, -8.6, -7.5], "spread": [4.8, 3.9, 3.3]}, "log10_rate_per_site_per_second_if_it_were_the_only_reaction": {"r²SCAN+rVV10": [-11.2, -11.8, -12.2], "rev-vdW-DF2": [-13.8, -14.0, -14.0], "optB88-vdW": [-8.3, -9.5, -10.3], "HSE06-D3(BJ)": [-12.9, -13.2, -13.4], "ωB97M-V": [-10.4, -10.4, -11.0], "spread": [5.5, 4.5, 3.7]}}, {"equation": "Ru(tmm)(CO)₃ → Ru(tmm)(CO)₂* + CO"}, {"equation": "[C₅H₁₃O₂Si]* + Ru(tmm)(CO)₃ → [C₅H₁₃O₂Si]Ru(tmm)(CO)₂* + CO, where the inhibitor's group is in square brackets", "vibrations": "estimated", "over_its_transition_state_from_the_bound_molecule": {"log10_prefactor_per_second_at_250_C": 13.3, "log10_rate_constant_per_second": {"r²SCAN+rVV10": [-12.1, -7.3, -4.0], "rev-vdW-DF2": [-11.9, -7.1, -3.8], "optB88-vdW": [-11.7, -7.0, -3.7], "HSE06-D3(BJ)": [-12.8, -7.8, -4.4], "ωB97M-V": [-10.6, -6.0, -2.9], "spread": [2.2, 1.8, 1.5]}}, "log10_rate_per_site_per_second_if_it_were_the_only_reaction": {"r²SCAN+rVV10": [-16.8, -13.7, -11.5], "rev-vdW-DF2": [-17.3, -14.1, -11.9], "optB88-vdW": [-13.5, -11.0, -9.3], "HSE06-D3(BJ)": [-17.4, -14.2, -11.9], "ωB97M-V": [-14.8, -12.1, -10.2], "spread": [3.9, 3.2, 2.6]}}]}}, "run_times": ["annealing of the layer with the learned potential PET-MAD and D3(BJ), 2 runs (161 to 181 atoms): 995 to 1,397 s each on 16 vCPUs (AMD EPYC, Intel Xeon).", "search for the precursor's poses on the layer with the learned potential PET-MAD and D3(BJ), 2 runs (178 to 198 atoms): 1,381 to 1,701 s each on 16 vCPUs (AMD EPYC).", "search for the precursor's reaction in the layer with the learned potential PET-MAD and D3(BJ), 6 runs (178 to 198 atoms): 1,778 to 6,216 s each on 16 vCPUs (AMD EPYC, Intel Xeon).", "r²SCAN+rVV10 relaxation of a molecule in the DFT code, with the learned potential PET-MAD choosing the steps, 2 runs (2 to 17 atoms): 14 to 42 s each on 8 vCPUs (AMD EPYC).", "r²SCAN+rVV10 single point of a molecule in the DFT code, with a search for lower electronic states, 2 runs (2 to 17 atoms): 18 to 45 s each on 8 vCPUs (AMD EPYC).", "r²SCAN+rVV10 relaxation, with the learned potential PET-MAD choosing the steps, 29 runs (161 to 198 atoms): 30 to 355 s each on 16 vCPUs (AMD EPYC, Intel Xeon).", "anneals by molecular dynamics, and relaxations with a learned potential, and not DFT, 7 runs (178 to 198 atoms): 107 to 200 s each on one shared H100.", "r²SCAN+rVV10 single point, with a search for lower electronic states, 20 runs (161 to 198 atoms): 127 to 247 s each on 16 vCPUs (AMD EPYC, Intel Xeon).", "r²SCAN+rVV10 held relaxation, with the learned potential PET-MAD choosing the steps, 2 runs (198 atoms): 171 to 197 s each on 16 vCPUs (AMD EPYC).", "r²SCAN+rVV10 search for a saddle in the DFT code, with the learned potential PET-MAD choosing the steps, 7 runs (178 to 198 atoms): 152 to 472 s each on 16 vCPUs (AMD EPYC, Intel Xeon).", "rev-vdW-DF2 single point, with a search for lower electronic states, 4 runs (161 to 196 atoms): 43 to 65 s each on 16 vCPUs (AMD EPYC).", "optB88-vdW single point, with a search for lower electronic states, 4 runs (161 to 196 atoms): 45 to 184 s each on 16 vCPUs (AMD EPYC, Intel Xeon).", "HSE06-D3(BJ) single point, with a search for lower electronic states, 2 runs (161 to 181 atoms): 14 to 22 s each on one H200.", "ωB97M-V single point, with a search for lower electronic states (181 atoms): 31 s on one H100.", "rev-vdW-DF2 single point of a molecule in the DFT code, with a search for lower electronic states, 2 runs (2 to 17 atoms): 12 to 36 s each on 8 vCPUs (AMD EPYC).", "optB88-vdW single point of a molecule in the DFT code, with a search for lower electronic states, 2 runs (2 to 17 atoms): 10 to 38 s each on 8 vCPUs (AMD EPYC).", "HSE06-D3(BJ) single point of a molecule in the DFT code, with a search for lower electronic states (17 atoms): 16 s on one H200.", "ωB97M-V single point of a molecule in the DFT code, with a search for lower electronic states (17 atoms): 24 s on one H200.", "HSE06-D3(BJ) single point of a molecule in the DFT code, with a search for lower electronic states (2 atoms): 11 s on 8 vCPUs (AMD EPYC).", "ωB97M-V single point of a molecule in the DFT code, with a search for lower electronic states (2 atoms): 28 s on 8 vCPUs (AMD EPYC).", "rev-vdW-DF2 single points on 6 structures in the DFT code, with a search for lower electronic states (198 atoms): 738 s on 16 vCPUs (Intel Xeon).", "optB88-vdW single points on 6 structures in the DFT code, with a search for lower electronic states (198 atoms): 429 s on 16 vCPUs (AMD EPYC).", "HSE06-D3(BJ) single points on 6 structures in the DFT code, with a search for lower electronic states (198 atoms): 105 s on one H200.", "ωB97M-V single points on 6 structures in the DFT code, with a search for lower electronic states (198 atoms): 306 s on one H200.", "ωB97M-V single point, with a search for lower electronic states (161 atoms): 35 s on one H200.", "rev-vdW-DF2 single points on 9 structures in the DFT code, with a search for lower electronic states (178 atoms): 599 s on 16 vCPUs (Intel Xeon).", "optB88-vdW single points on 9 structures in the DFT code, with a search for lower electronic states (178 atoms): 533 s on 16 vCPUs (AMD EPYC).", "HSE06-D3(BJ) single points on 9 structures in the DFT code, with a search for lower electronic states (178 atoms): 149 s on one H200.", "ωB97M-V single points on 9 structures in the DFT code, with a search for lower electronic states (178 atoms): 343 s on one H200.", "r²SCAN+rVV10 force constants by finite differences in the DFT code, 3 runs (161 to 178 atoms): 184 to 3,046 s each on 16 vCPUs (AMD EPYC, Intel Xeon).", "r²SCAN+rVV10 force constants by finite differences in the DFT code (17 atoms): 810 s on 8 vCPUs (AMD EPYC).", "HSE06-D3(BJ) single point, with a search for lower electronic states, 2 runs (178 to 196 atoms): 204 to 239 s each on 16 vCPUs (AMD EPYC).", "ωB97M-V single point, with a search for lower electronic states, 2 runs (178 to 196 atoms): 1,069 to 1,651 s each on 16 vCPUs (AMD EPYC, Intel Xeon).", "search for the precursor's way in between the inhibitors with the learned potential PET-MAD and D3(BJ) (198 atoms): 724 s on 16 vCPUs (AMD EPYC)."]}